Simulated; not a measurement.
{"formula": "C3H9AlCl3P", "space_group": "P2_1/m", "property": "electric field gradients and quadrupole couplings", "method": {"name": "r²SCAN+rVV10", "program": "dft", "known_error": "In our tests on 74 crystals, 83 quadrupole couplings of various elements lay typically 10% from the measured ones, and within 25% four times in five, though small ones can be far off."}, "notes": ["The gradients are for atoms at rest. Vzz is the tensor's principal value of largest size. A coupling is the size of eQVzz/h, for the isotope's tabulated quadrupole moment Q (Stone, IAEA, INDC(NDS)-0833, 2021). A site's number counts its element's sites in the structure's order.", "Our tests had no ²H. Where water or a CH₃, NH₃ or NH₄ group turns, a measured coupling is an average, and can be far smaller.", "The remaining notes are on the crystal's structure and ground state.", "In a crystal of molecules, the gap in r²SCAN+rVV10 was typically 35 to 45% narrower than by G₀W₀ in our tests."], "structure": {"cell": {"a": 6.304, "b": 10.091, "c": 7.616, "beta": 113.31}, "sites": [["Al", "2e", 0.0873, 0.25, 0.0733], ["C", "2e", 0.7654, 0.25, 0.5761], ["C", "4f", 0.2011, 0.1072, 0.7021], ["P", "2e", 0.0599, 0.25, 0.7505], ["H", "2e", 0.7622, 0.25, 0.4318], ["H", "4f", 0.1201, 0.0167, 0.7237], ["H", "4f", 0.1905, 0.1114, 0.5555], ["H", "4f", 0.3236, 0.662, 0.405], ["H", "4f", 0.3819, 0.1066, 0.8013], ["Cl", "2e", 0.7485, 0.25, 0.0738], ["Cl", "4f", 0.2736, 0.0757, 0.2086]], "relaxed_in": "r²SCAN+rVV10", "starting_structure": "a calculated one from the Materials Project"}, "values": {"sites": {"Al": {"Vzz_1e21_V_per_m2": -0.37, "asymmetry": 0.11, "isotope": "27Al", "quadrupole_coupling_size_MHz": 1.33, "highest_NQR_line_MHz": 0.397}, "C1": {"Vzz_1e21_V_per_m2": 1.15, "asymmetry": 0.06}, "C2": {"Vzz_1e21_V_per_m2": 1.16, "asymmetry": 0.16}, "P": {"Vzz_1e21_V_per_m2": -5.9, "asymmetry": 0.03}, "H1": {"Vzz_1e21_V_per_m2": 2.74, "asymmetry": 0.01, "isotope": "2H", "quadrupole_coupling_size_MHz": 0.19, "highest_NQR_line_MHz": 0.143}, "H2": {"Vzz_1e21_V_per_m2": 2.79, "asymmetry": 0.02, "isotope": "2H", "quadrupole_coupling_size_MHz": 0.193, "highest_NQR_line_MHz": 0.146}, "H3": {"Vzz_1e21_V_per_m2": 2.76, "asymmetry": 0.01, "isotope": "2H", "quadrupole_coupling_size_MHz": 0.191, "highest_NQR_line_MHz": 0.144}, "H4": {"Vzz_1e21_V_per_m2": 2.81, "asymmetry": 0.01, "isotope": "2H", "quadrupole_coupling_size_MHz": 0.194, "highest_NQR_line_MHz": 0.146}, "H5": {"Vzz_1e21_V_per_m2": 2.77, "asymmetry": 0.02, "isotope": "2H", "quadrupole_coupling_size_MHz": 0.191, "highest_NQR_line_MHz": 0.144}, "Cl1": {"Vzz_1e21_V_per_m2": 11.3, "asymmetry": 0.2, "Vzz_axis": "along a (towards a neighbouring Al)", "isotope": "35Cl", "quadrupole_coupling_size_MHz": 22.4, "highest_NQR_line_MHz": 11.3}, "Cl2": {"Vzz_1e21_V_per_m2": 11.3, "asymmetry": 0.1, "Vzz_axis": "towards a neighbouring Al", "isotope": "35Cl", "quadrupole_coupling_size_MHz": 22.4, "highest_NQR_line_MHz": 11.2}}}, "ground_state": {"method": "r²SCAN+rVV10", "program": "dft", "energy_above_hull_meV_per_atom": 0, "magnetic_order": "none"}, "notes_on_the_results": {"notes": ["By Löwdin's projections, Cl1's p orbital along the axis of Vzz holds 1.70 electrons, and the two across it 1.90 each on average; Cl2's p orbital along the axis of Vzz holds 1.71 electrons, and the two across it 1.91 each on average. These counts move charge from anions to cations, so they compare only between sites with like neighbours, and to about 0.03 electron. In our tests such counts followed large changes of a gradient, but not always those of about 10%."]}, "run_times": {"this_property": ["r²SCAN+rVV10 single point with electric field gradients (34 atoms, 108 k-points): 12 s on 16 vCPUs (AMD EPYC).", "r²SCAN+rVV10 single point (34 atoms, 108 k-points): 12 s on 16 vCPUs (AMD EPYC).", "Together these used 6.4 vCPU-minutes."]}}